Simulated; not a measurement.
{"formula": "La2O2(O2)", "space_group": "C2/m", "property": "dielectric response", "method": {"name": "r²SCAN perturbation theory, at 0 K", "program": "dft", "known_error": "In our tests against measurements, in r²SCAN, electronic permittivities of main-group and closed-shell compounds were typically 4% too high (65 crystals), and static ones under 20 were 4% off (85, mostly measured at room temperature)."}, "notes": ["The indices and the reflectance, at normal incidence, hold well below the gap and above the vibrations, and the polarisability is by Clausius and Mossotti's relation. A single permittivity is a mean over directions, and the single index and the reflectance follow from the mean electronic permittivity. The principal indices are listed lowest first, and the birefringence is their spread.", "Tensors have x along a and y in the plane of a and b, and a Born tensor is that of the atom at its site's listed position, with a row for each direction of the field. An element's sites are numbered in the structure's order.", "The listed frequencies are harmonic, at Γ and transverse, with each degenerate set given once. Stability away from Γ wasn't calculated.", "The remaining notes are on the crystal's structure and ground state.", "The gap in r²SCAN is typically 20 to 30% too narrow, by our tests."], "structure": {"cell": {"a": 6.811, "b": 4.126, "c": 6.683, "beta": 97.82}, "sites": [["La", "4i", 0.2008, 0, 0.2312], ["O", "4i", 0.1532, 0, 0.8614], ["O", "4i", 0.4271, 0, 0.5729]], "relaxed_in": "r²SCAN", "starting_structure": "a calculated one from the Open Quantum Materials Database"}, "values": {"static_permittivity": 15.5, "electronic_permittivity": 4.09, "ionic_permittivity": 11.4, "refractive_index": 2.02, "principal_refractive_indices": [2.0, 2.002, 2.064], "birefringence": 0.064, "reflectance_below_the_gap": 0.114, "electronic_polarisability_Å3_per_formula_unit": 11.3, "static_permittivity_tensor": [[16.2, 0, 0.7], [0, 15.2, 0], [0.7, 0, 15.1]], "electronic_permittivity_tensor": [[4.18, 0, -0.12], [0, 4.0, 0], [-0.12, 0, 4.09]], "born_charges_e": [{"site": "La", "mean": 4.09, "tensor": [[4.11, 0, 0.19], [0, 4.14, 0], [0.23, 0, 4.01]]}, {"site": "O1", "mean": -2.66, "tensor": [[-2.72, 0, 0.07], [0, -2.85, 0], [0.02, 0, -2.41]]}, {"site": "O2", "mean": -1.43, "tensor": [[-1.39, 0, -0.26], [0, -1.29, 0], [-0.26, 0, -1.61]]}], "infrared_active_frequencies_cm-1": [201, 214, 239, 329, 331, 424], "permittivity_that_each_adds": [2.62, 2.35, 3.71, 1.19, 1.38, 0.17], "other_optical_frequencies_cm-1": [101, 103, 197, 261, 298, 360, 373, 393, 869], "highest_polar_longitudinal_frequency_cm-1": 531}, "ground_state": {"method": "r²SCAN", "program": "dft", "energy_above_hull_meV_per_atom": 0, "magnetic_order": "none"}, "notes_on_the_results": {"notes": ["Of the 11.4 that the ions add to the mean permittivity, 3.71 comes from the vibration at 239 cm⁻¹ (kinetic energy 82% O and 18% La), 2.62 from that at 201 cm⁻¹ (86% O and 14% La) and 2.35 from that at 214 cm⁻¹ (86% O and 14% La). The polar vibrations' mean frequency, weighted by what each adds and taken over inverse squares, is 235 cm⁻¹.", "The lowest optical vibration's kinetic energy is 94% La, and the highest one's 100% O.", "The structure's symmetry forbids piezoelectricity."]}, "run_times": {"this_property": ["r²SCAN DFPT Γ-point phonons, permittivity and Born charges with their ground state (6 atoms, 108 k-points): 36 s on 16 vCPUs (AMD EPYC)."]}}